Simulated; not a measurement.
{"formula": "Bi2O2Se", "space_group": "I4/mmm", "property": "effective masses", "method": {"name": "r²SCAN without spin–orbit coupling or phonons, as the bare bands' conductivity masses, averaged over each edge's carriers at 300 K", "program": "The DFT code and BoltzTraP2 26.3.1", "known_error": "Without spin–orbit coupling, masses in compounds of Tl, Pb, Bi, Po or At can be far off, and in our tests on two lead chalcogenides were about four times the measured ones or more."}, "notes": ["A carrier's mass is the harmonic mean over directions.", "The distance to the next band is the least at one k-point, among the states within 0.1 eV of the edge.", "Spin–orbit coupling on its heavy atoms can change the masses markedly.", "Coordinates of k are in the reciprocal axes of the conventional cell.", "The remaining notes are on the crystal's structure and ground state.", "Without spin–orbit coupling, the gap in r²SCAN of a compound of Pb, Bi or Po can be far wider than the real one, as it is in PbTe and Bi₂Te₃.", "With spin–orbit coupling a gap in r²SCAN is usually too narrow, so it needn't be nearer the real one than the gap without."], "structure": {"cell": {"a": 3.893, "c": 12.287}, "sites": [["Bi", "4e", 0, 0, 0.3524], ["O", "4d", 0, 0.5, 0.25], ["Se", "2a", 0, 0, 0]], "relaxed_in": "r²SCAN", "starting_structure": "a calculated one from the Materials Project"}, "values": {"electron_mass_mₑ": 0.2, "electron_masses_by_direction_mₑ": {"in the ab plane": 0.15, "along c": 0.46}, "electron_density_of_states_mass_mₑ": 0.21, "effective_density_of_conduction_states_at_300_K_per_cm3": 2.5e+18, "conduction_bottom_at": "Γ", "distance_to_the_next_conduction_band_eV": 3.46, "hole_mass_mₑ": 0.64, "hole_masses_by_direction_mₑ": {"in the ab plane": 0.43, "along c": 31}, "hole_density_of_states_mass_mₑ": 3.5, "effective_density_of_valence_states_at_300_K_per_cm3": 1.7e+20, "valence_top_at": "near k = (0.53, 0, 0)", "distance_to_the_next_valence_band_eV": 0.28}, "measured": ["The measured electron mass is 0.37 mₑ, along c, the out-of-plane mass (quoted by Zhu et al., arXiv:2108.03904, 2021).", "The measured electron mass is 0.14 ± 0.02 mₑ, in the basal plane, the transverse mass, at 10 K, by angle-resolved photoemission, on a single crystal (Chen et al., Science Advances, 2018).", "Measured: electron mass 0.37 m_e (along c).", "Measured: electron mass 0.17 m_e (tetragonal anti-ThCr2Si2 type, single crystal, in the basal plane, Shubnikov-de Haas).", "Measured: electron mass 0.13 m_e (in the basal plane, Shubnikov-de Haas oscillations).", "Measured: hole mass 2.41 m_e (single crystal, longitudinal, ARPES)."], "ground_state": {"method": "r²SCAN", "program": "dft", "energy_above_hull_meV_per_atom": 0, "magnetic_order": "none"}, "notes_on_the_results": {"notes": ["The valence band comes within 0.02 eV of its top at the zone-boundary point k = (0.5, 0, 0.5) too."]}, "run_times": {"this_property": ["r²SCAN single point with band energies, 7 runs (5 atoms, 243 k-points): from 6 s (bands at 65 k-points) to 19 s (bands at 320 k-points) on 4 vCPUs (Intel Xeon), summing to 1.7 min.", "BoltzTraP2, band interpolation and Boltzmann transport (5 atoms, 3 bands, 807 irreducible k-points): 49 s on 4 vCPUs (AMD EPYC).", "Together these used 9.9 vCPU-minutes."]}}